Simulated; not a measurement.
{"series": "Ions by the loss of Me from MMe2(OSiH3), in the gas", "what_changes": "the central atom, M", "about": "These values are gathered from the members' own records, and the series may have further members that aren't given here. A pair of members is compared in the methods that have both. The methods disagree on it if two put it in opposite orders, each by more than any stated margin, and it's otherwise too close to tell if one is within that margin. Signs are counted likewise. A percentage is null where the mean size is within the margin. Agreement between methods doesn't show that they're right.", "quantities": [{"quantity": "the threshold at 0 K of dissociative attachment, with the electron on what is lost, in eV", "methods_and_checks": ["A threshold is the least energy that an electron has to bring for the parts at rest, with no barrier or resonance calculated, and a negative one means that the step gives out energy. Single points in PySCF, in a triple-zeta basis with diffuse functions (quadruple zeta for CCSD(T)), on ωB97X-D3(BJ) structures, with a shared spin–orbit shift and, unless the value is vertical, zero-point energy. A member may never have been made. Each ion has the lowest form that any start reached. Other isomers weren't searched for, and may lie lower. Thresholds of attachment aren't checked against measurements."], "members": [{"member": "e⁻ + BMe2(OSiH3) → BMe(OSiH3) + CH3⁻", "ωB97M-V": 4.37, "PBE0-D3(BJ)": 4.31, "r²SCAN-D4": 4.16, "B2GP-PLYP-D3(BJ)": 4.3, "CCSD(T)": 4.28}, {"member": "e⁻ + AlMe2(OSiH3) → AlMe(OSiH3) + CH3⁻", "ωB97M-V": 3.57, "PBE0-D3(BJ)": 3.45, "r²SCAN-D4": 3.38, "B2GP-PLYP-D3(BJ)": 3.49, "CCSD(T)": 3.48}, {"member": "e⁻ + GaMe2(OSiH3) → GaMe(OSiH3) + CH3⁻", "ωB97M-V": 3.14, "PBE0-D3(BJ)": 3.16, "r²SCAN-D4": 3.06, "B2GP-PLYP-D3(BJ)": 3.18, "CCSD(T)": 3.18}, {"member": "e⁻ + InMe2(OSiH3) → InMe(OSiH3) + CH3⁻", "ωB97M-V": 2.63, "PBE0-D3(BJ)": 2.61, "r²SCAN-D4": 2.48, "B2GP-PLYP-D3(BJ)": 2.6, "CCSD(T)": 2.6}, {"member": "e⁻ + SiMe2(OSiH3) → SiMe(OSiH3) + CH3⁻", "ωB97M-V": 2.13, "PBE0-D3(BJ)": 2.53, "r²SCAN-D4": 2.56, "B2GP-PLYP-D3(BJ)": 2.35, "CCSD(T)": 2.22}], "agreement": {"margin": 0.05, "all methods": {"on_each_member's_sign": {"agree": 5, "disagree": 0}, "on_each_pair's_order": {"agree": 9, "disagree": 1}}, "PBE0-D3(BJ) against ωB97M-V": {"on_each_member's_sign": {"agree": 5, "disagree": 0}, "on_each_pair's_order": {"agree": 10, "disagree": 0}, "mean_difference": 0.044, "mean_absolute_difference_as_percent_of_the_mean_size": 3.9, "mean_absolute_difference_in_changes_between_members_as_percent_of_their_mean_size": 20.7}, "r²SCAN-D4 against ωB97M-V": {"on_each_member's_sign": {"agree": 5, "disagree": 0}, "on_each_pair's_order": {"agree": 9, "disagree": 1}, "mean_difference": -0.04, "mean_absolute_difference_as_percent_of_the_mean_size": 6.7, "mean_absolute_difference_in_changes_between_members_as_percent_of_their_mean_size": 25.6}, "B2GP-PLYP-D3(BJ) against ωB97M-V": {"on_each_member's_sign": {"agree": 5, "disagree": 0}, "on_each_pair's_order": {"agree": 10, "disagree": 0}, "mean_difference": 0.016, "mean_absolute_difference_as_percent_of_the_mean_size": 2.8, "mean_absolute_difference_in_changes_between_members_as_percent_of_their_mean_size": 13.1}, "CCSD(T) against ωB97M-V": {"on_each_member's_sign": {"agree": 5, "disagree": 0}, "on_each_pair's_order": {"agree": 10, "disagree": 0}, "mean_difference": -0.016, "mean_absolute_difference_as_percent_of_the_mean_size": 2.1, "mean_absolute_difference_in_changes_between_members_as_percent_of_their_mean_size": 9.0}}}, {"quantity": "the threshold at 0 K of dissociative ionisation, in eV", "methods_and_checks": ["A threshold is the least energy that an electron has to bring for the parts at rest, with no barrier or resonance calculated, and a negative one means that the step gives out energy. Single points in PySCF, in a triple-zeta basis with diffuse functions (quadruple zeta for CCSD(T)), on ωB97X-D3(BJ) structures, with a shared spin–orbit shift and, unless the value is vertical, zero-point energy. A member may never have been made. Each ion has the lowest form that any start reached. Other isomers weren't searched for, and may lie lower. The check that follows covers only the members that are marked as within it. On 16 measured thresholds of dissociative ionisation (of halomethanes, three hydrides and three carbonyls), ωB97M-V is off by a mean of 0.25 eV (2.1%), which passes the limit of 3% that was set beforehand, as do its trends."], "members": [{"member": "e⁻ + BMe2(OSiH3) → BMe(OSiH3)⁺ + CH3 + 2 e⁻", "ωB97M-V": 9.83, "PBE0-D3(BJ)": 9.85, "r²SCAN-D4": 9.73, "B2GP-PLYP-D3(BJ)": 9.73, "CCSD(T)": 9.88}, {"member": "e⁻ + AlMe2(OSiH3) → AlMe(OSiH3)⁺ + CH3 + 2 e⁻", "ωB97M-V": 10.04, "PBE0-D3(BJ)": 10.01, "r²SCAN-D4": 9.95, "B2GP-PLYP-D3(BJ)": 9.93, "CCSD(T)": 10.07}, {"member": "e⁻ + GaMe2(OSiH3) → GaMe(OSiH3)⁺ + CH3 + 2 e⁻", "ωB97M-V": 9.81, "PBE0-D3(BJ)": 9.75, "r²SCAN-D4": 9.7, "B2GP-PLYP-D3(BJ)": 9.71, "CCSD(T)": 9.88}, {"member": "e⁻ + InMe2(OSiH3) → InMe(OSiH3)⁺ + CH3 + 2 e⁻", "ωB97M-V": 9.41, "PBE0-D3(BJ)": 9.29, "r²SCAN-D4": 9.21, "B2GP-PLYP-D3(BJ)": 9.27, "CCSD(T)": 9.42}, {"member": "e⁻ + SiMe2(OSiH3) → SiMe(OSiH3)⁺ + CH3 + 2 e⁻", "ωB97M-V": 10.11, "PBE0-D3(BJ)": 10.2, "r²SCAN-D4": 10.09, "B2GP-PLYP-D3(BJ)": 10.09, "CCSD(T)": 10.24}], "agreement": {"margin": 0.05, "all methods": {"on_each_member's_sign": {"agree": 5, "disagree": 0}, "on_each_pair's_order": {"agree": 9, "disagree": 0, "too_close_to_tell": 1}}, "PBE0-D3(BJ) against ωB97M-V": {"on_each_member's_sign": {"agree": 5, "disagree": 0}, "on_each_pair's_order": {"agree": 9, "disagree": 0, "too_close_to_tell": 1}, "mean_difference": -0.02, "mean_absolute_difference_as_percent_of_the_mean_size": 0.7, "mean_absolute_difference_in_changes_between_members_as_percent_of_their_mean_size": 30.7}, "r²SCAN-D4 against ωB97M-V": {"on_each_member's_sign": {"agree": 5, "disagree": 0}, "on_each_pair's_order": {"agree": 9, "disagree": 0, "too_close_to_tell": 1}, "mean_difference": -0.104, "mean_absolute_difference_as_percent_of_the_mean_size": 1.1, "mean_absolute_difference_in_changes_between_members_as_percent_of_their_mean_size": 23.3}, "B2GP-PLYP-D3(BJ) against ωB97M-V": {"on_each_member's_sign": {"agree": 5, "disagree": 0}, "on_each_pair's_order": {"agree": 9, "disagree": 0, "too_close_to_tell": 1}, "mean_difference": -0.094, "mean_absolute_difference_as_percent_of_the_mean_size": 1.0, "mean_absolute_difference_in_changes_between_members_as_percent_of_their_mean_size": 15.3}, "CCSD(T) against ωB97M-V": {"on_each_member's_sign": {"agree": 5, "disagree": 0}, "on_each_pair's_order": {"agree": 9, "disagree": 0, "too_close_to_tell": 1}, "mean_difference": 0.058, "mean_absolute_difference_as_percent_of_the_mean_size": 0.6, "mean_absolute_difference_in_changes_between_members_as_percent_of_their_mean_size": 17.2}}}, {"quantity": "the threshold at 0 K of dissociative attachment, with the electron on what remains, in eV", "methods_and_checks": ["A threshold is the least energy that an electron has to bring for the parts at rest, with no barrier or resonance calculated, and a negative one means that the step gives out energy. Single points in PySCF, in a triple-zeta basis with diffuse functions (quadruple zeta for CCSD(T)), on ωB97X-D3(BJ) structures, with a shared spin–orbit shift and, unless the value is vertical, zero-point energy. A member may never have been made. Each ion has the lowest form that any start reached. Other isomers weren't searched for, and may lie lower. Thresholds of attachment aren't checked against measurements."], "members": [{"member": "e⁻ + BMe2(OSiH3) → BMe(OSiH3)⁻ (rearranged) + CH3", "note": "BMe(OSiH3)⁻ has 1 stretched or broken Si–O bond (2.91 Å) and 1 new B–Si contact at a bonding distance (2.11 Å). So this value isn't comparable with an intact ion's.", "ωB97M-V": 2.58, "PBE0-D3(BJ)": 2.42, "r²SCAN-D4": 2.29, "B2GP-PLYP-D3(BJ)": 2.54, "CCSD(T)": 2.5}, {"member": "e⁻ + AlMe2(OSiH3) → AlMe(OSiH3)⁻ + CH3", "ωB97M-V": 2.3, "PBE0-D3(BJ)": 2.23, "r²SCAN-D4": 2.16, "B2GP-PLYP-D3(BJ)": 2.28, "CCSD(T)": 2.2}, {"member": "e⁻ + GaMe2(OSiH3) → GaMe(OSiH3)⁻ + CH3", "ωB97M-V": 1.45, "PBE0-D3(BJ)": 1.47, "r²SCAN-D4": 1.3, "B2GP-PLYP-D3(BJ)": 1.48, "CCSD(T)": 1.46}, {"member": "e⁻ + InMe2(OSiH3) → InMe(OSiH3)⁻ + CH3", "ωB97M-V": 0.64, "PBE0-D3(BJ)": 0.6, "r²SCAN-D4": 0.41, "B2GP-PLYP-D3(BJ)": 0.55, "CCSD(T)": 0.56}, {"member": "e⁻ + SiMe2(OSiH3) → SiMe(OSiH3)⁻ + CH3", "ωB97M-V": 1.92, "PBE0-D3(BJ)": 1.96, "r²SCAN-D4": 1.83, "B2GP-PLYP-D3(BJ)": 1.97, "CCSD(T)": 1.9}], "agreement": {"margin": 0.05, "all methods": {"on_each_member's_sign": {"agree": 5, "disagree": 0}, "on_each_pair's_order": {"agree": 10, "disagree": 0}}, "PBE0-D3(BJ) against ωB97M-V": {"on_each_member's_sign": {"agree": 5, "disagree": 0}, "on_each_pair's_order": {"agree": 10, "disagree": 0}, "mean_difference": -0.042, "mean_absolute_difference_as_percent_of_the_mean_size": 3.7, "mean_absolute_difference_in_changes_between_members_as_percent_of_their_mean_size": 10.4}, "r²SCAN-D4 against ωB97M-V": {"on_each_member's_sign": {"agree": 5, "disagree": 0}, "on_each_pair's_order": {"agree": 10, "disagree": 0}, "mean_difference": -0.18, "mean_absolute_difference_as_percent_of_the_mean_size": 10.1, "mean_absolute_difference_in_changes_between_members_as_percent_of_their_mean_size": 10.4}, "B2GP-PLYP-D3(BJ) against ωB97M-V": {"on_each_member's_sign": {"agree": 5, "disagree": 0}, "on_each_pair's_order": {"agree": 10, "disagree": 0}, "mean_difference": -0.014, "mean_absolute_difference_as_percent_of_the_mean_size": 2.6, "mean_absolute_difference_in_changes_between_members_as_percent_of_their_mean_size": 7.4}, "CCSD(T) against ωB97M-V": {"on_each_member's_sign": {"agree": 5, "disagree": 0}, "on_each_pair's_order": {"agree": 10, "disagree": 0}, "mean_difference": -0.054, "mean_absolute_difference_as_percent_of_the_mean_size": 3.3, "mean_absolute_difference_in_changes_between_members_as_percent_of_their_mean_size": 5.9}}}]}